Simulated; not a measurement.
{"material": "amorphous Al₀.₈Si₀.₂O₀.₆₄N₀.₆₄ on InGaAs₂", "family": "amorphous insulators on silicon, germanium and other cubic channels", "design": {"channel": "InGaAs2", "host": "Al", "guest": "Si", "share": 0.2, "nitrogen": 0.5}, "what": "one cell of amorphous Al₀.₈Si₀.₂O₀.₆₄N₀.₆₄", "formula": "Al48N38O39Si12", "method": "Quenched from the melt with the learned potential PET-MAD, which also gave the vibrations, and relaxed with its cell in r²SCAN (our DFT code). The gap with vibrations is from one snapshot, so its difference from the gap at rest is noisy. A gap is at Γ. It passes over one filled level for every 20 anions, and up to as many empty ones that are spread over fewer than ten atoms. Our DFT code is version 0.2.0, and VASP is version 6.6.1, in our patched build r10. PET-MAD gives forces in two ways, as the gradient of its energy and by a quicker direct prediction, which needn't agree with it. This cell was quenched with the gradient, and the glasses in the method's own check against measurements with the direct forces. The optical permittivity is from r²SCAN in VASP.", "check_against_measurements": {"summary": "This method failed its check, against internal photoemission from one group on 12 channels and photoemission from seven groups on silicon. Between channels, a change in the insulator's conduction edge over the channel's valence edge was 0.68 eV off (root mean square), where 0.5 was allowed and predicting no change gives 0.70. A change of insulator was 0.69 eV off for electrons, against 0.64, and 0.87 for holes, against 0.92. Without silica, both were about twice as far off as predicting no change. Against internal photoemission, the conduction edges of insulators other than silica lay 0.5 eV too low on silicon, on average, and 0.5 eV too high on germanium. Barriers for holes were 0.7 eV too high on average, and Al₂O₃'s and HfO₂'s on silicon 0.9 to 2.3 eV too high. Nine of the alloy channels weren't compared, SiGe among them. The channel's gap, which the barrier for electrons subtracts, is unchecked, as are the density, the permittivity and the bonds.", "properties": {}}, "caveats": ["By our own rule, a cell is partly crystallised if its cations' strongest Bragg peak is over half a perfect crystal's. Glassy ones have 0.15 to 0.4 of it, and some lie between.", "The hybrid's gaps of these glasses can miss those of real films by about 2 eV either way. Silica's is 9.9 eV against a measured 8.9 (Afanas'ev and Stesmans, 2000)."], "quench_ps": 13.8, "partly_crystallised": false, "density_g_cm3": 2.842, "optical_permittivity_zz": 3.245, "gap_ev": {"r2scan": 3.384, "hse06": 4.244, "dielectric_dependent_pbe0": 5.478, "dielectric_dependent_pbe0_with_vibrations": 5.251}, "cations": {"Al": {"anions_around": 4.146, "median_bond_angstrom": 1.843}, "Si": {"anions_around": 4.0, "median_bond_angstrom": 1.704}}, "largest_force_left_ev_angstrom": 0.023, "structure_from_learned_potential": {"lattice_angstrom": [[11.794, 0.0, 0.0], [0.0, 11.794, 0.0], [0.0, 0.0, 11.794]], "sites_fractional": [["Al", 0.5388, 0.3156, 0.982], ["Si", 0.2935, 0.0436, 0.3049], ["Al", 0.1458, 0.1062, 0.9643], ["N", 0.2042, 0.3681, 0.6094], ["Si", 0.0501, 0.8503, 0.6672], ["Al", 0.6936, 0.8938, 0.8864], ["Al", 0.2994, 0.6942, 0.4175], ["O", 0.757, 0.507, 0.9304], ["N", 0.9324, 0.632, 0.8038], ["N", 0.5293, 0.7783, 0.6096], ["Al", 0.7755, 0.352, 0.0047], ["N", 0.1437, 0.8066, 0.7654], ["O", 0.6097, 0.4768, 0.3454], ["O", 0.6158, 0.9223, 0.4187], ["Al", 0.1363, 0.6233, 0.5859], ["Al", 0.6309, 0.4789, 0.1948], ["N", 0.8166, 0.3644, 0.4431], ["Al", 0.0432, 0.845, 0.4513], ["Si", 0.5146, 0.6923, 0.0862], ["O", 0.6792, 0.9719, 0.0165], ["Si", 0.86, 0.013, 0.7274], ["Al", 0.8888, 0.868, 0.2927], ["N", 0.9255, 0.8787, 0.7335], ["Al", 0.8355, 0.6341, 0.9326], ["O", 0.7973, 0.0139, 0.6053], ["Al", 0.886, 0.6941, 0.5131], ["Al", 0.069, 0.1137, 0.6057], ["Al", 0.6541, 0.9194, 0.1494], ["O", 0.7782, 0.1925, 0.0792], ["Al", 0.4036, 0.4775, 0.1412], ["O", 0.9629, 0.4557, 0.6015], ["O", 0.3433, 0.9096, 0.6527], ["O", 0.4124, 0.3814, 0.2451], ["O", 0.2723, 0.5494, 0.1423], ["Al", 0.9087, 0.4977, 0.1561], ["N", 0.5709, 0.3831, 0.8328], ["N", 0.4476, 0.0763, 0.7896], ["N", 0.5419, 0.635, 0.9564], ["Si", 0.8531, 0.7562, 0.7597], ["Al", 0.2787, 0.7848, 0.6992], ["N", 0.648, 0.215, 0.6727], ["Si", 0.6653, 0.0196, 0.3367], ["N", 0.3711, 0.6916, 0.7829], ["Al", 0.1622, 0.4495, 0.1759], ["O", 0.6406, 0.3846, 0.0776], ["N", 0.0261, 0.733, 0.5755], ["Al", 0.9348, 0.2168, 0.8357], ["Al", 0.0779, 0.2188, 0.3331], ["O", 0.9115, 0.7568, 0.2001], ["O", 0.1659, 0.384, 0.0397], ["Al", 0.6892, 0.1007, 0.5645], ["Al", 0.5354, 0.8076, 0.455], ["N", 0.128, 0.7597, 0.1153], ["O", 0.1743, 0.331, 0.2697], ["O", 0.4258, 0.7536, 0.3667], ["Al", 0.1641, 0.4079, 0.7513], ["Al", 0.2771, 0.5757, 0.8228], ["Al", 0.144, 0.84, 0.246], ["O", 0.3264, 0.9901, 0.4277], ["Al", 0.2917, 0.2477, 0.5728], ["Si", 0.0101, 0.6868, 0.1389], ["Al", 0.0862, 0.6716, 0.8204], ["O", 0.7795, 0.5117, 0.2279], ["Al", 0.4332, 0.3933, 0.7366], ["O", 0.0509, 0.2373, 0.4866], ["N", 0.5804, 0.0343, 0.2227], ["O", 0.9367, 0.6056, 0.3997], ["Al", 0.918, 0.2133, 0.1193], ["N", 0.511, 0.5838, 0.1841], ["N", 0.3061, 0.4258, 0.8283], ["Al", 0.9265, 0.4742, 0.7565], ["O", 0.1977, 0.9786, 0.0055], ["N", 0.3736, 0.1411, 0.2304], ["Al", 0.3068, 0.9091, 0.0734], ["Al", 0.2848, 0.3361, 0.9517], ["O", 0.6014, 0.593, 0.7149], ["Al", 0.3258, 0.2788, 0.2946], ["Al", 0.4618, 0.6422, 0.6676], ["N", 0.7853, 0.4128, 0.7027], ["N", 0.1504, 0.564, 0.7267], ["N", 0.7769, 0.2608, 0.8753], ["Si", 0.0694, 0.6009, 0.3606], ["O", 0.7725, 0.5598, 0.5213], ["N", 0.0462, 0.5536, 0.2181], ["N", 0.1417, 0.5177, 0.4573], ["O", 0.0328, 0.917, 0.3104], ["Al", 0.4981, 0.0268, 0.9249], ["O", 0.7661, 0.9419, 0.2555], ["Al", 0.6582, 0.6718, 0.5934], ["O", 0.1802, 0.115, 0.3322], ["N", 0.9171, 0.3736, 0.0724], ["O", 0.9307, 0.6126, 0.0485], ["O", 0.2699, 0.7026, 0.5668], ["Al", 0.4603, 0.7535, 0.8944], ["Al", 0.0373, 0.3398, 0.9777], ["N", 0.9652, 0.1183, 0.7213], ["N", 0.5364, 0.8839, 0.8512], ["Al", 0.7554, 0.4942, 0.3797], ["Al", 0.077, 0.3853, 0.5262], ["Al", 0.4936, 0.9202, 0.6954], ["O", 0.2658, 0.928, 0.2236], ["N", 0.2431, 0.2006, 0.8944], ["O", 0.1842, 0.6269, 0.9327], ["Al", 0.3132, 0.1513, 0.768], ["Al", 0.7255, 0.1172, 0.9598], ["O", 0.4091, 0.3783, 0.026], ["O", 0.6009, 0.7853, 0.1368], ["O", 0.5476, 0.0414, 0.6046], ["N", 0.096, 0.9494, 0.5613], ["O", 0.7912, 0.7287, 0.6341], ["O", 0.4278, 0.9953, 0.0575], ["Si", 0.518, 0.1549, 0.6897], ["N", 0.3768, 0.7626, 0.0441], ["Si", 0.8252, 0.4304, 0.5678], ["Si", 0.4856, 0.1006, 0.141], ["N", 0.021, 0.3663, 0.8238], ["Al", 0.245, 0.6759, 0.0593], ["Al", 0.8273, 0.2269, 0.3732], ["O", 0.8874, 0.8232, 0.4333], ["N", 0.1503, 0.7302, 0.3623], ["N", 0.9403, 0.2077, 0.2706], ["Al", 0.5073, 0.5986, 0.351], ["N", 0.7168, 0.1288, 0.4116], ["N", 0.5455, 0.1621, 0.0111], ["Al", 0.6198, 0.5393, 0.8612], ["O", 0.3306, 0.3099, 0.4425], ["Al", 0.3059, 0.4557, 0.5042], ["N", 0.4114, 0.2535, 0.6716], ["Al", 0.2562, 0.9889, 0.5591], ["N", 0.7676, 0.0234, 0.8367], ["N", 0.2257, 0.1223, 0.6332], ["N", 0.7678, 0.7594, 0.8751], ["O", 0.6128, 0.6731, 0.4403], ["O", 0.3692, 0.557, 0.4088], ["N", 0.0103, 0.181, 0.9873], ["O", 0.4111, 0.5013, 0.6239], ["Si", 0.6956, 0.3153, 0.7646]]}, "structure_after_r2scan": {"lattice_angstrom": [[11.736, -0.004, 0.169], [-0.004, 11.677, -0.012], [0.169, -0.012, 11.89]], "sites_fractional": [["Al", 0.5366, 0.3142, 0.98], ["Si", 0.2949, 0.0443, 0.3036], ["Al", 0.1436, 0.1037, 0.9619], ["N", 0.2073, 0.3697, 0.6057], ["Si", 0.0488, 0.852, 0.6671], ["Al", 0.6913, 0.8948, 0.8889], ["Al", 0.2992, 0.697, 0.4174], ["O", 0.7547, 0.5059, 0.9305], ["N", 0.9324, 0.6326, 0.8074], ["N", 0.5333, 0.7797, 0.6123], ["Al", 0.7721, 0.352, 0.0061], ["N", 0.1413, 0.8096, 0.7639], ["O", 0.5989, 0.4748, 0.36], ["O", 0.6145, 0.9271, 0.4178], ["Al", 0.135, 0.6236, 0.5867], ["Al", 0.6078, 0.4527, 0.2104], ["N", 0.8161, 0.3646, 0.4476], ["Al", 0.0423, 0.8459, 0.4525], ["Si", 0.515, 0.6896, 0.0879], ["O", 0.694, 0.9693, 0.0197], ["Si", 0.8561, 0.0151, 0.7241], ["Al", 0.887, 0.8682, 0.2995], ["N", 0.9228, 0.8806, 0.7349], ["Al", 0.8331, 0.634, 0.9369], ["O", 0.8008, 0.0147, 0.6006], ["Al", 0.8862, 0.6951, 0.5164], ["Al", 0.0693, 0.1148, 0.6026], ["Al", 0.6601, 0.9177, 0.1497], ["O", 0.7767, 0.1916, 0.08], ["Al", 0.406, 0.4777, 0.1365], ["O", 0.964, 0.4582, 0.6022], ["O", 0.3444, 0.9115, 0.6509], ["O", 0.4487, 0.3754, 0.2326], ["O", 0.2717, 0.5447, 0.1411], ["Al", 0.9001, 0.4931, 0.162], ["N", 0.569, 0.3812, 0.8321], ["N", 0.446, 0.0756, 0.7854], ["N", 0.536, 0.63, 0.9577], ["Si", 0.8516, 0.7559, 0.7634], ["Al", 0.2787, 0.7861, 0.6983], ["N", 0.6508, 0.2165, 0.6707], ["Si", 0.6653, 0.0231, 0.3341], ["N", 0.37, 0.6945, 0.7838], ["Al", 0.1588, 0.4459, 0.1722], ["O", 0.6343, 0.3803, 0.0777], ["N", 0.0257, 0.7344, 0.5758], ["Al", 0.9332, 0.2164, 0.8349], ["Al", 0.0845, 0.2219, 0.3294], ["O", 0.9078, 0.7538, 0.2099], ["O", 0.1616, 0.3814, 0.037], ["Al", 0.6923, 0.1012, 0.5601], ["Al", 0.5388, 0.81, 0.4591], ["N", 0.1239, 0.7576, 0.118], ["O", 0.1909, 0.3323, 0.266], ["O", 0.4301, 0.7562, 0.3718], ["Al", 0.1644, 0.408, 0.7483], ["Al", 0.2756, 0.5762, 0.8222], ["Al", 0.1426, 0.8398, 0.2461], ["O", 0.3292, 0.9926, 0.4251], ["Al", 0.2971, 0.249, 0.5674], ["Si", 0.0052, 0.6839, 0.1438], ["Al", 0.0856, 0.6739, 0.8222], ["O", 0.7684, 0.494, 0.235], ["Al", 0.4354, 0.3945, 0.7337], ["O", 0.0526, 0.2398, 0.4829], ["N", 0.5833, 0.0355, 0.2203], ["O", 0.9379, 0.6072, 0.4035], ["Al", 0.9161, 0.2141, 0.1175], ["N", 0.5102, 0.5837, 0.1882], ["N", 0.3054, 0.4252, 0.825], ["Al", 0.9254, 0.4746, 0.7581], ["O", 0.1994, 0.9783, 0.0075], ["N", 0.3763, 0.1424, 0.2282], ["Al", 0.3076, 0.9086, 0.0751], ["Al", 0.2818, 0.3352, 0.9477], ["O", 0.601, 0.5929, 0.7171], ["Al", 0.3451, 0.2851, 0.2914], ["Al", 0.4641, 0.6437, 0.6699], ["N", 0.7863, 0.4138, 0.7052], ["N", 0.1515, 0.5661, 0.7269], ["N", 0.7749, 0.2605, 0.8762], ["Si", 0.0702, 0.6004, 0.3614], ["O", 0.7688, 0.5597, 0.5248], ["N", 0.0422, 0.5497, 0.22], ["N", 0.1425, 0.5187, 0.4568], ["O", 0.0312, 0.9176, 0.3126], ["Al", 0.4922, 0.0294, 0.9207], ["O", 0.7677, 0.9424, 0.2563], ["Al", 0.6604, 0.6714, 0.594], ["O", 0.1777, 0.1103, 0.3311], ["N", 0.9138, 0.3742, 0.0696], ["O", 0.923, 0.6133, 0.055], ["O", 0.2687, 0.705, 0.5658], ["Al", 0.4579, 0.7522, 0.8976], ["Al", 0.0344, 0.3401, 0.974], ["N", 0.9629, 0.1205, 0.718], ["N", 0.5343, 0.8849, 0.8541], ["Al", 0.7451, 0.4905, 0.3856], ["Al", 0.0794, 0.3865, 0.5256], ["Al", 0.4944, 0.9222, 0.6977], ["O", 0.267, 0.9272, 0.224], ["N", 0.2416, 0.1988, 0.89], ["O", 0.1819, 0.6275, 0.9333], ["Al", 0.3118, 0.1521, 0.7614], ["Al", 0.7233, 0.1167, 0.961], ["O", 0.403, 0.3747, 0.0242], ["O", 0.6018, 0.7849, 0.1326], ["O", 0.5507, 0.0419, 0.6029], ["N", 0.0966, 0.9508, 0.5605], ["O", 0.7921, 0.7267, 0.64], ["O", 0.4295, 0.994, 0.0579], ["Si", 0.52, 0.1559, 0.687], ["N", 0.3751, 0.7609, 0.047], ["Si", 0.8262, 0.4318, 0.5702], ["Si", 0.4892, 0.0983, 0.1383], ["N", 0.0204, 0.3662, 0.8218], ["Al", 0.2423, 0.6737, 0.0595], ["Al", 0.8332, 0.2301, 0.3725], ["O", 0.8851, 0.8251, 0.4389], ["N", 0.1517, 0.7307, 0.3615], ["N", 0.9471, 0.2162, 0.2667], ["Al", 0.5083, 0.6055, 0.3527], ["N", 0.7195, 0.1319, 0.4078], ["N", 0.5482, 0.1588, 0.0067], ["Al", 0.6199, 0.5384, 0.8612], ["O", 0.3411, 0.314, 0.4382], ["Al", 0.3097, 0.459, 0.5046], ["N", 0.4135, 0.2545, 0.6673], ["Al", 0.2582, 0.9892, 0.557], ["N", 0.7592, 0.0259, 0.8313], ["N", 0.2263, 0.1247, 0.6292], ["N", 0.7639, 0.7582, 0.8782], ["O", 0.6178, 0.6764, 0.4399], ["O", 0.3682, 0.5582, 0.4051], ["N", 0.0072, 0.1795, 0.9832], ["O", 0.414, 0.5039, 0.622], ["Si", 0.6962, 0.314, 0.7658]]}, "run_times": ["r²SCAN and HSE06 on the channel's crystal in our DFT code (8 atoms): 279 s on 16 vCPUs (AMD EPYC).", "melt and quench of the insulator on the channel with PET-MAD, 10 runs (280 atoms): 693 to 2,501 s each on 16 vCPUs (AMD EPYC, Intel Xeon).", "r²SCAN relaxation of the stack in our DFT code, 10 runs (280 atoms): 294 to 865 s each on 16 vCPUs (AMD EPYC, Intel Xeon).", "melt, quench and vibrations of the glass with PET-MAD, on its energy's gradient, 6 runs (137 atoms): 5,158 to 5,510 s each on 4 vCPUs (AMD EPYC).", "r²SCAN relaxation of the glass in our DFT code, 6 runs (137 atoms): 93 to 279 s each on 16 vCPUs (AMD EPYC, Intel Xeon).", "levels of the glass in our DFT code, once with HSE06 and twice with dielectric-dependent PBE0, 6 runs (137 atoms): 135 to 282 s each on 16 vCPUs (AMD EPYC, Intel Xeon)."]}